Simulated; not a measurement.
{"formula": "Ca5Au2Sb5", "space_group": "C2/m", "property": "optical response and colour of a metal", "method": {"name": "r²SCAN+rVV10", "program": "dft", "known_error": "In our tests on 21 metals, its reflectance near 633 nm missed the measured one by 4 percentage points in the median, but by 19 to 28 in copper, TiN and AuAl₂, and in an earlier test by 38 in VN."}, "notes": ["The spectrum is that of independent particles, without local fields or spin–orbit coupling. The free electrons' damping isn't calculated, but taken as 0.1 eV. The transitions between bands are smeared by 0.1 eV, and their lifetimes, which would smooth peaks and dips, are left out.", "A reflectance is a flat surface's at normal incidence, and the colour is that of its mirror reflection in daylight. They and ε are means over polarisations. The film is free-standing and has that mean ε, and the sunlight is AM1.5G. The sphere is far smaller than the wavelength, and a value for a range is a mean over photon energy. The dip is the lowest clear local minimum from 390 to 750 nm, and its place is only rough.", "The lowest plasmon is taken as the first energy at which ε₁ rises through zero with an ε₂ under 2, or under 5 if that zero is sharp. The strongest peak of energy loss can lie far higher. Over 8 eV ε₁ often grazes zero, so the plasmon can be many eV wide, and another zero could have counted. Its energy hasn't been tested against measurement."], "values": {"unscreened_plasma_energy_of_free_electrons_eV": 2.45, "least_unscreened_plasma_energy_over_polarisations_eV": 1.63, "polarisation_of_plasmon_and_onset": "in the direction in which the crystal conducts best", "lowest_plasmon_eV": 13.05, "interband_onset_eV": null, "reflectance_percent": {"450 nm": 47, "550 nm": 44, "633 nm": 40, "650 nm": 41}, "permittivity_at_633_nm": {"ε1": 9.8, "ε2": 12}, "dip_in_reflectance": {"wavelength_nm": 630, "reflectance_percent": 40}, "interband_ε2": {"0.5 eV": 5.1, "0.75 eV": 7.8, "1 eV": 12, "1.25 eV": 17, "1.5 eV": 17, "2 eV": 13, "3 eV": 14, "5 eV": 6.6}, "colour_CIELAB": {"L*": 72, "a*": -3, "b*": -4, "C*": 5}, "sunlight_absorbed_by_an_opaque_piece_percent": 55, "daylight_through_a_10_nm_film_percent": 28, "width_of_hyperbolic_range_eV": 0.14, "absorption_of_a_small_sphere_in_water_um2_per_um3": {"400 to 700 nm": 14, "700 to 1350 nm": 4.5}, "mean_interband_ε2_from_800_to_2500_nm": 12}, "structure": {"cell": {"a": 16.183, "b": 4.492, "c": 11.906, "beta": 130.56}, "sites": [["Ca", "2a", 0, 0, 0], ["Ca", "4i", 0.1039, 0, 0.4081], ["Ca", "4i", 0.191, 0, 0.817], ["Au", "4i", 0.3629, 0, 0.7543], ["Sb", "2d", 0, 0.5, 0.5], ["Sb", "4i", 0.2569, 0, 0.3245], ["Sb", "4i", 0.4281, 0, 0.1339]], "relaxed_in": "r²SCAN+rVV10", "starting_structure": "a calculated one from the Alexandria database"}, "ground_state": {"method": "r²SCAN+rVV10", "program": "dft", "energy_above_hull_meV_per_atom": 53, "magnetic_order": "none"}, "notes_on_the_results": {"notes": ["The free electrons' plasma energy is 2.45 eV (3.3 at 11° from c, 2.1 along b and 1.6 at 29° from a). The plasmon is given for light polarised in the direction in which the crystal conducts best. That polarisation's ε₁ first rises through zero at 0.69 eV, but with an ε₂ of 16 that is too damped to count as a plasmon. The lowest zero that is sharp, or has little loss, is the plasmon at 13.05 eV.", "Up to 8 eV, the mean ε₂ of the transitions between bands has local peaks of 19 at 1.4 eV and 18 at 2.4 eV. For light polarised in the direction in which the crystal conducts best, the ε₂ of the transitions between bands is already over 1 at 0.3 eV, the lowest energy that is looked at, so no onset is given. A clear window, in which it stays under 1 just above the plasmon, is looked for only where the plasmon lies under 5 eV.", "At 633 nm, by axis, ε is 1.3 + 6.1i at 17° from c, 13 + 24i at 24° from a and 15 + 6.1i along b. Depending on the polarisation, the reflectance runs from 29 to 52%, a contrast of 23 points.", "Between 0.5 and 5 eV, a small sphere of it in water absorbs with its most prominent peak at 1.84 eV, where its cross-section for each volume is 12 μm² per μm³ and ε is −1.5 + 6.7i for the polarisation that absorbs most. By 5 eV that cross-section has risen further, to 71. The sphere's plasmon needs ε₁ near −3.5 and a small ε₂.", "From 0.36 eV to 0.50 eV the crystal is hyperbolic: ε₁ is negative for one polarisation and positive for another, and in both larger in size than ε₂. The loss matters least at 0.42 eV, where ε is −13 + 7.2i along b and 15 + 7.9i at 30° from a. Its lower end is set by the positive ε₁, and just beyond it ε is 9.1 + 9.2i at 30° from a. Its upper end is set by the negative ε₁, and just beyond it ε is −16 + 17i at 12° from c."]}, "run_times": {"this_property": ["r²SCAN+rVV10 single point with independent-particle optics (12 atoms, 180 k-points, 90-point k-mesh for the optics, 197 bands, k·p interpolation between the k-points): 67 s on 16 vCPUs (AMD EPYC)."]}}